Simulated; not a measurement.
{"formula": "In2V2O7", "space_group": "Cm", "property": "a calculation that gave no result", "of": {"calculation": "a fit to the energies of spin orders", "settings": {"transition": "Curie"}}, "method": {"name": "a fit to the energies of spin orders, for the crystal as relaxed in r²SCAN+U (U = 1 eV on V)", "program": "The DFT code for the ground state"}, "notes": ["The remaining notes are on the crystal's structure and ground state.", "The crystal's structure is within 0.1 Å of space group C2/m.", "r²SCAN+U can choose the wrong magnetic order, or give one to a crystal that really has none.", "A U can give moments to a compound with one d electron that really has none, as it does the metal SrVO₃, and VO₂, whose ions really pair.", "With a U, an order of the d orbitals can distort a crystal far more than it really does."], "caution": "The crystal's structure or ground state is in some doubt; see the notes after the results.", "structure": {"cell": {"a": 6.355, "b": 9.128, "c": 5.142, "beta": 100.13}, "sites": [["In", "4b", 0, 0.187, 0], ["V", "2a", 0.2478, 0, 0.6016], ["V", "2a", 0.7478, 0, 0.397], ["O", "2a", 0.0725, 0, 0.2741], ["O", "2a", 0.5008, 0, 0.5006], ["O", "2a", 0.9277, 0, 0.7229], ["O", "4b", 0.2301, 0.3325, 0.2127], ["O", "4b", 0.2712, 0.1662, 0.7982]], "relaxed_in": "r²SCAN+U (U = 1 eV on V)", "starting_structure": "a calculated one from the Alexandria database"}, "ground_state": {"method": "r²SCAN+U", "program": "dft", "energy_above_hull_meV_per_atom": 26, "magnetic_order": "ferromagnetic", "kind_of_order_is_decided_in_this_method": false}, "notes_on_the_results": {"notes": ["The calculation in r²SCAN+U (U = 1 eV on V) gave no ordering temperature. The couplings were to be fitted to the energies of collinear orders. 15 runs were made, in cells of up to 22 atoms, of which 6 are left out, for moments that changed their sizes or directions. The k-meshes have 60 to 144 points. That leaves too few to fix the couplings, so there are no values. Spins that turn over or change size with their order don't follow a Heisenberg model.", "The remaining notes are on the crystal's structure and ground state.", "The crystal's relaxation began in space group C2/m with 11 atoms in the primitive cell, and didn't keep that symmetry.", "The magnetic order is undecided, since the lowest states are too close to rank with confidence.", "The gap depends on the order: in r²SCAN+U and on the same k-points, another state, with opposed spins and no net moment, has a gap that is 0.28 eV wider."]}, "run_times": {"this_calculation": ["r²SCAN+U single point, 3 runs (11 atoms, 144 k-points, spin-polarised): 22 to 25 s each on 4 vCPUs (AMD EPYC), summing to 70 s.", "r²SCAN+U single point, 17 runs (22 atoms, spin-polarised): from 11 s to 27 s (both of those: 72 k-points) on 16 vCPUs (AMD EPYC), summing to 5.2 min.", "Together these used 88 vCPU-minutes."]}}